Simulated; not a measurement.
{"formula": "Ba4GaGe3", "space_group": "Pmm2", "property": "electron–phonon coupling and superconductivity", "method": {"name": "An attempt at harmonic phonons and their coupling to the electrons by linear response in r²SCAN, without spin–orbit coupling, and then at the isotropic Eliashberg equations, with an assumed μ* of 0.13, the conventional value (arXiv:cond-mat/9604124), which we take at the phonons' root mean square energy", "program": "dft", "known_error": "In our tests on 39 superconductors it gave 0.3 to 5.5 times the measured transition temperature, and typically 1.3 times, on 20 its λ was typically 1.5 times the value inferred from experiment, and a few metals that hardly superconduct, or don't, got transitions of up to 12 K."}, "caution": "Some of these results are doubtful; see the notes after them.", "structure": {"cell": {"a": 4.342, "b": 5.049, "c": 12.304}, "sites": [["Ba", "1a", 0, 0, 0], ["Ba", "1b", 0, 0.5, 0.4893], ["Ba", "1c", 0.5, 0, 0.2679], ["Ba", "1d", 0.5, 0.5, 0.7711], ["Ga", "1a", 0, 0, 0.6917], ["Ge", "1b", 0, 0.5, 0.1958], ["Ge", "1c", 0.5, 0, 0.5674], ["Ge", "1d", 0.5, 0.5, 0.071]], "relaxed_in": "r²SCAN", "starting_structure": "a calculated one from the Alexandria database"}, "values": {"electron_phonon_coupling_lambda": null, "superconducting_temperature_K": null}, "ground_state": {"method": "r²SCAN", "program": "dft", "energy_above_hull_meV_per_atom": 21, "magnetic_order": "ferromagnetic", "kind_of_order_is_decided_in_this_method": false}, "notes_on_the_results": {"notes": ["No value is given. The ground state has moments, which a run in PBEsol didn't keep, and this calculation is of the crystal without them.", "Its Fermi surface has features that are too fine for the mesh. There were 2 runs, in which the phonons' mesh, the k-points and the Fermi surface's mesh stood for supercells of the following widths. At 12, 37 and 99 Å, the Fermi surface wasn't well resolved, and λ was 0.99. At 12, 37 and 148 Å, the same happened. No larger mesh was tried, by our limits on a calculation's memory and time. The run's numbers follow all the same. They may be far off.", "The DFT code relaxed the crystal again in r²SCAN, where its volume is 0.2% larger. Linear response gave its harmonic phonons and their coupling to the electrons, on a mesh that stands for a supercell 12 Å wide. The electrons' smearing of 0.4 eV, with which the phonons were calculated, can hide a weak charge-density wave. For the sums over the Fermi surface, the phonons and their coupling were interpolated onto a much denser mesh.", "Coupling: λ = 0.99, with 0.57 states per eV per atom at r²SCAN's Fermi level. The density of states is averaged over much less than 0.1 eV, and a mean over that range differs from it. The phonons that couple have a logarithmic mean of 7.7 meV and a root mean square of 9.1 meV, so λ⟨ω²⟩ = 82 meV². That product goes inversely as the mass of the atoms that move, so it weighs light atoms most, and compares the strength of scattering only between crystals of like masses. The highest phonon is 23.3 meV.", "Phonons under 6.7 meV give half of λ. By wavevector, the 13% of the zone that couples most strongly gives half. The three lowest of the 24 branches give 63%. By the atoms that move, Ba gives 0.73, Ga gives 0.12 and Ge gives 0.15.", "Transition: the isotropic Eliashberg equations give 5.2 K with an assumed repulsion of μ* = 0.13 at the phonons' root mean square energy, 6.3 K with 0.10 and 4.3 K with 0.16. McMillan's formula gives 5.3 K, and Allen and Dynes's 5.6 K.", "The anisotropic equations, which let the gap vary over the Fermi surface as it can in a clean crystal, and follow the density of states away from the Fermi level, give 6.5 K. At a quarter of that temperature, the middle 90% of the states at the Fermi level have gaps of 0.14 to 1.19 meV, a spread of 105% of their mean. They fall into two groups, with about 10% of the states near 0.14 and the rest near 1.15 meV.", "The coupling makes the electrons 1 + λ = 1.99 times as heavy, and with that their heat capacity over the temperature is γ = 21.37 mJ/(mol K²) per formula unit. The bands alone give a plasma energy of E = 1.9 eV and a Fermi speed of v = 0.29 × 10⁶ m/s, in the mean over directions. Without defects, the London penetration depth is then ħc√(1 + λ)/E = 147 nm. Mitrović's fit gives a superconducting gap of Δ = 0.866 meV for the isotropic transition, and so a coherence length of ħv/(πΔ(1 + λ)) = 34.6 nm. The isotropic gap and coherence length may be far off in a crystal with two groups of gaps.", "With an eighth of the points on the mesh for the Fermi surface, λ comes out within 1%, and the transition within 0.1 K. The density of states on the mesh for the Fermi surface is 11% above the converged one, so λ is probably about as much too high. The figure that is given for the states at the Fermi level is the converged one, and not the mesh's. These numbers are from the run at 12, 37 and 148 Å. The phonons were calculated directly at none of the wavevectors that would double the primitive cell, so an instability there could be missed.", "The Fermi level lies on a narrow peak, where the density of states is 32% above its mean over about 0.2 eV either way. The smeared phonons don't feel that peak, and scattering would wash it out, so λ may be too high.", "The remaining notes are on the crystal's structure and ground state.", "The magnetic order is undecided, since no order with opposed spins was tried. DFT often gives a metal weak moments that the real one lacks, so this one's may not be real."]}, "run_times": {"this_property": ["r²SCAN single point, 2 runs (8 atoms): 14 s (40 k-points) and 43 s (336 k-points) on 4 vCPUs (Intel Xeon).", "r²SCAN relaxation (8 atoms, 168 k-points, 5 steps): 20 s on 16 vCPUs (Intel Xeon).", "r²SCAN DFPT electron–phonon coupling with its ground state, Boltzmann resistivity and Eliashberg equations, 2 runs (8 atoms, 243 k-points, 9-point q-mesh): 21 min (4,608-point fine k- and q-mesh) and 29 min (15,552-point fine k- and q-mesh) on 60 vCPUs (Intel Xeon).", "Together these used 50 vCPU-hours."]}}